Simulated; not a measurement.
{"formula": "Rh4Zn3In", "space_group": "R-3m", "property": "orbital make-up of the electronic states", "method": {"name": "r²SCAN, with Löwdin's projections of the states", "program": "our DFT code", "known_error": "In our tests on 61 crystals, our DFT code and VASP agreed within 0.05 eV on a centre and 1 point on a share nine times in ten, but another choice of orbitals often changes a share by 10 to 60% of itself, and typically moves a centre by 0.1 eV, or by 0.3 for an early metal's d and 0.7 for a metal's p."}, "notes": ["Our DFT code projects the states on free atoms' orbitals, made orthogonal by Löwdin's method, and our own script averages over energy, so counts and shares are approximate.", "A shell's centre is the mean energy of the middle 80% of its filled states, over all its element's atoms, and its marks are the means around their 10% and 90% points. Its count includes its share of the bonds, so a formally empty shell has one too.", "In our tests against measurement (in arXiv:1505.05245 and arXiv:2007.11150), r²SCAN put the d states of Zn and Cd 1.6 to 3.2 eV too high.", "Energies are from the Fermi level, and states are counted down to −12 eV, or −17 for Zn 3d, In 5s and In 5p. A shell may have gaps between its marks, so its centre is a mean and needn't be a level. Weight in a distant band can pull a mark far out, and the centre too.", "Densities of states are of both spins, and are converged to about 5%, except beside narrow peaks and in dips. Those at the Fermi level are averaged over about 0.1 eV, so beside a steep edge they take in its tail.", "The rest of the states lies in shells that aren't named, such as most elements' outer s, or in no orbital, as between the atoms. Most metals' empty p shells aren't projected on, so their neighbours' counts and shares take in part of that weight.", "These states are calculated without spin–orbit coupling, which would split In 5p."], "values": {"filled_shells": {"Rh 4d": {"electrons_per_atom": 8.6, "centre_eV": -1.98, "lower_mark_eV": -4.4, "upper_mark_eV": -0.6}, "Zn 3d": {"electrons_per_atom": 10.0, "centre_eV": -6.76, "lower_mark_eV": -7.1, "upper_mark_eV": -6.0}, "In 5s": {"electrons_per_atom": 1.2, "centre_eV": -6.47, "lower_mark_eV": -8.5, "upper_mark_eV": -2.6}, "In 5p": {"electrons_per_atom": 2.3, "centre_eV": -3.69, "lower_mark_eV": -6.8, "upper_mark_eV": -1.0}}, "states_at_the_fermi_level_per_eV_per_atom": 0.39, "mean_states_per_eV_per_atom_in_ranges_from_the_fermi_level": {"−1.5 to 0 eV": 1.25, "−0.3 to 0 eV": 0.44, "0 to 0.3 eV": 0.36, "0 to 1.5 eV": 0.26}, "shares_at_the_fermi_level_percent": {"Rh 4d": 75, "In 5p": 6, "Zn 3d": 2, "In 5s": 2, "the rest": 15}, "states_at_the_fermi_level_per_eV_per_atom_of_its_element": {"Rh 4d": 0.59, "Zn 3d": 0.017, "In 5s": 0.051, "In 5p": 0.18}}, "structure": {"cell": {"a": 4.302, "c": 21.136}, "sites": [["Rh", "6c", 0, 0, 0.1218], ["Rh", "6c", 0, 0, 0.3725], ["Zn", "3a", 0, 0, 0], ["Zn", "6c", 0, 0, 0.2515], ["In", "3b", 0, 0, 0.5]], "relaxed_in": "r²SCAN", "starting_structure": "a calculated one from the Alexandria database"}, "ground_state": {"method": "r²SCAN", "program": "our DFT code", "energy_above_hull_meV_per_atom": 6, "magnetic_order": "none"}, "notes_on_the_results": {"notes": ["Within 1.5 eV of the Fermi level the density of states, per eV and atom and averaged over about 0.1 eV, is highest (1.92) at −0.80 eV. It stays above half of that from −1.98 to −0.38 eV, which reaches beyond those 1.5 eV. Within 1.5 eV of the Fermi level it is lowest (0.14) at +0.75 eV."]}, "run_times": {"this_property": ["Our DFT code, r²SCAN single point with density of states (8 atoms, 10×10×10 k-mesh, 18×18×18 k-mesh for the density of states): 31 s on 16 vCPUs (AMD EPYC)."]}}